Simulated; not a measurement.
{"material": "amorphous Al₇₇Si₂₃ oxide", "nominal_atomic_percent": {"Al": 29.45, "O": 61.76, "Si": 8.8}, "how_its_cells_were_made": "The learned potential PET-MAD-S 1.6 cooled 6 melts of about 102 atoms (starting temperature 3600 to 4400 K) at 79 to 97 K/ps, with its pressure corrected to DFT's, to 45% of their starting temperature, and then to 300 K in a few ps. VASP, in r²SCAN+rVV10 without spin, then relaxed each glass's atoms and volume at 0 K. Springs kept the hot anions from pairing. So fast a quench leaves more disorder than a real glass has, and the composition may really crystallise or unmix.", "cell": "Number 3 of 6. One cell's values scatter about the glass's.", "atoms_in_the_cell": {"Al": 30, "O": 63, "Si": 9}, "structure": {"method": "A learned potential's quench, last relaxed in r²SCAN+rVV10 by our DFT code.", "cubic_cell_side_angstrom": 10.425, "positions_angstrom": {"Al": [[5.01, 3.58, 9.83], [8.63, 6.27, 5.93], [8.16, 3.42, 0.65], [3.19, 9.2, 6.77], [0.49, 7.99, 9.45], [5.72, 6.61, 9.83], [8.59, 9.47, 7.5], [0.04, 8.66, 1.91], [2.61, 1.33, 0.05], [3.02, 6.02, 0.06], [3.66, 2.36, 7.27], [3.12, 6.71, 5.61], [0.5, 8.46, 6.33], [5.22, 5.12, 7.24], [1.48, 4.23, 4.69], [5.22, 0.84, 0.57], [9.46, 2.53, 6.35], [5.59, 0.1, 7.91], [8.35, 6.44, 0.63], [9.88, 6.45, 3.65], [4.59, 4.04, 4.39], [0.56, 4.96, 7.02], [9.71, 0.52, 10.23], [1.02, 2.33, 8.57], [5.9, 7.86, 6.77], [8.23, 4.59, 8.55], [4.39, 1.17, 4.9], [2.06, 4.77, 2.36], [0.5, 5.16, 9.95], [7.59, 1.69, 9.06]], "O": [[8.71, 2.89, 8.03], [0.0, 1.31, 4.83], [6.63, 7.42, 0.82], [9.99, 8.4, 7.9], [10.07, 7.16, 5.3], [0.71, 5.34, 3.36], [2.1, 7.76, 6.75], [4.07, 2.34, 3.54], [6.22, 6.47, 3.16], [6.79, 9.29, 7.42], [10.04, 9.32, 0.34], [10.42, 3.87, 5.72], [3.09, 4.67, 3.82], [1.88, 9.1, 9.33], [2.32, 1.12, 1.75], [1.68, 6.47, 9.4], [3.78, 10.26, 0.19], [4.4, 8.19, 5.93], [4.44, 3.74, 8.13], [1.79, 4.53, 0.62], [6.96, 8.96, 2.9], [5.38, 6.67, 8.04], [5.76, 0.23, 4.52], [9.29, 9.68, 5.85], [0.92, 4.08, 8.49], [10.32, 9.47, 3.43], [6.14, 0.86, 1.98], [6.21, 4.01, 3.74], [4.24, 2.31, 0.3], [4.19, 0.64, 6.66], [8.44, 5.5, 4.25], [8.75, 0.3, 8.71], [9.32, 4.32, 10.13], [2.38, 2.52, 6.03], [4.52, 5.44, 5.7], [9.32, 5.54, 7.4], [2.61, 7.47, 4.11], [0.77, 1.46, 10.06], [9.33, 7.23, 2.18], [7.38, 5.88, 9.55], [3.05, 6.22, 1.83], [6.48, 1.66, 7.53], [7.21, 7.11, 6.04], [1.47, 3.02, 3.27], [4.47, 8.32, 2.36], [8.53, 1.73, 0.36], [1.61, 10.03, 6.33], [4.06, 7.57, 10.17], [4.23, 9.32, 8.28], [0.37, 1.6, 7.13], [6.78, 3.27, 9.87], [4.66, 5.21, 10.31], [2.52, 0.74, 4.41], [7.84, 4.84, 1.77], [6.15, 0.55, 9.57], [8.22, 0.61, 3.64], [5.11, 2.8, 5.76], [1.76, 8.38, 1.77], [2.72, 1.82, 8.68], [7.93, 2.48, 5.5], [6.81, 4.33, 7.1], [9.89, 6.71, 10.2], [1.91, 5.38, 6.03]], "Si": [[6.73, 0.1, 3.26], [6.68, 2.81, 6.4], [6.01, 7.82, 2.31], [2.96, 7.68, 2.59], [1.4, 1.14, 5.77], [3.42, 8.98, 9.68], [7.16, 5.17, 3.27], [2.54, 1.82, 3.13], [9.5, 0.01, 4.38]]}}, "density": {"method": "The volume that VASP's r²SCAN+rVV10 gave after the learned potential's quench.", "known_error": "It was 4% from the measured density (root mean square) in 45 oxide glasses and dense films.", "g_per_cm3": 3.03}, "thermal_conductivity": {"method": "Calculated by the harmonic theory of Allen and Feldman, in r²SCAN+rVV10 without spin, by our plane-wave PAW DFT code. That relaxed the cell's atoms again at its volume, to 0.003 eV/Å, and found its force constants by perturbation theory, at 500 eV and Γ. They were interpolated to 4×4×4 wavevectors, with the long-ranged forces of the Born charges. A mode's diffusivity sums its couplings to the others by the heat flux, and we gave that sum's delta function a Gaussian's standard deviation of 1.5 meV, which is four spacings of the lower half of the modes. The modes have Bose–Einstein statistics, and the structure is frozen at every temperature. Anharmonicity, the long free paths of sound waves, any electrons' heat and a film's interfaces are left out.", "known_error": "It usually reads low, and it failed its check on films. For about 55 bulk oxide glasses at room temperature, it gave a median 0.8 of the measured value, and 0.65 to 1.1 for eight in ten. About a quarter of those were measured as diffusivities, which we multiplied by our own heat capacities. For 19 oxide and nitride films the median was 0.8 too, but that range was 0.5 to 1.6, and it predicted the changes between one laboratory's films no better than assuming none. In–Zn and In–Ga–Zn oxides read 0.45 to 0.75, and no oxide of Hf or Zr could be checked. Other temperatures are nearly unchecked, and the cold values can be much lower still, as Si₃N₄'s was at 100 K.", "cautions": ["Some of these results are doubtful; see the notes after them."], "at_300_k_w_per_m_k": 1.31, "along_x_y_and_z_at_300_k_w_per_m_k": [1.45, 1.22, 1.25], "by_temperature_w_per_m_k": {"100 K": 0.502, "150 K": 0.792, "200 K": 1.02, "250 K": 1.19, "300 K": 1.31, "400 K": 1.47, "500 K": 1.57, "600 K": 1.62}, "notes_on_the_results": {"cautions": ["In this cell, halving or doubling the Gaussian changes the value at 100 K by 12%."]}}, "dielectric_response": {"method": "Perturbation theory in r²SCAN+rVV10 by our DFT code, on a shifted 2×2×2 mesh, with the ions' part from the harmonic modes at Γ. One soft mode can dominate that part in a cell.", "known_error": "These weren't themselves checked against measurements. In 356 oxide cells both constants were a median 2% above those of a method in VASP, whose static constant erred by about 25% against measured oxides. That one was 1.6 to 1.8 times too high for five of nine films with much La or Zr, and only 0.4 to 0.6 of the four highest measured constants, those of Nb₂O₅, SrTa₂O₆, LaLuO₃ and a bismuth borate.", "electronic_dielectric_constant": 2.71, "static_dielectric_constant": 7.31, "mean_born_charges_e": {"Al": 2.77, "O": -1.78, "Si": 3.25}}, "run_times": ["r²SCAN+rVV10 relaxation, perturbation theory with a field and Allen–Feldman sums in our DFT code (102 atoms): 427 s on 16 vCPUs (AMD EPYC)."]}